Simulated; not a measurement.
{"formula": "Na3MnV2Se6", "space_group": "C2/m", "property": "electric field gradients and quadrupole couplings", "method": {"name": "r²SCAN", "program": "dft", "known_error": "In our tests on 74 crystals, none a known magnet or with a U, 83 quadrupole couplings lay typically 10% from the measured ones, but small ones can be far off, and in four salts with nearly degenerate d orbitals Fe's Mössbauer splittings were mostly 1.6 to 3 times too large."}, "notes": ["The gradients are for atoms at rest. Vzz is the tensor's principal value of largest size. A coupling is the size of eQVzz/h, for the isotope's tabulated quadrupole moment Q (Stone, IAEA, INDC(NDS)-0833, 2021). A site's number counts its element's sites in the structure's order.", "The gradients are those of the magnetic state, whose order, uneven filling of the orbitals or slight distortion can give a site a gradient or an asymmetry that the structure's symmetry forbids. Where it makes a site's atoms differ, the largest is given. An NQR line leaves out the hyperfine field of that order, which would split it.", "The remaining notes are on the crystal's structure and ground state.", "Without a U, r²SCAN can turn an insulating sulfide or selenide with moments into a metal, as r²SCAN did GaV₄S₈ in our tests, though most such metals had no gap in HSE06 either.", "r²SCAN can give a metal moments that are too large, or that the real one lacks, and can choose the wrong order."], "caution": "Some of these results are doubtful; see the notes after them.", "structure": {"cell": {"a": 6.672, "b": 11.12, "c": 7.137, "beta": 108.03}, "sites": [["Na", "2a", 0, 0, 0], ["Na", "4g", 0, 0.3281, 0], ["Mn", "2d", 0, 0.5, 0.5], ["V", "4h", 0, 0.1533, 0.5], ["Se", "4i", 0.2385, 0, 0.7197], ["Se", "8j", 0.2281, 0.334, 0.6996]], "relaxed_in": "r²SCAN", "starting_structure": "a calculated one from the Alexandria database"}, "values": {"sites": {"Na1": {"Vzz_1e21_V_per_m2": 0.31, "asymmetry": 0.82, "Vzz_axis": "along b", "isotope": "23Na", "quadrupole_coupling_size_MHz": 0.78, "highest_NQR_line_MHz": 0.432}, "Na2": {"Vzz_1e21_V_per_m2": -0.31, "asymmetry": 0.36, "Vzz_axis": "at 52° to its shortest bond (to Se)", "isotope": "23Na", "quadrupole_coupling_size_MHz": 0.773, "highest_NQR_line_MHz": 0.395}, "Mn": {"Vzz_1e21_V_per_m2": 1.19, "asymmetry": 0.68, "isotope": "55Mn", "quadrupole_coupling_size_MHz": 9.53, "highest_NQR_line_MHz": 2.66}, "V": {"Vzz_1e21_V_per_m2": -1.9, "asymmetry": 0.83, "isotope": "51V", "quadrupole_coupling_size_MHz": 2.39, "highest_NQR_line_MHz": 0.474}, "Se1": {"Vzz_1e21_V_per_m2": -4.85, "asymmetry": 0.58}, "Se2": {"Vzz_1e21_V_per_m2": 8.2, "asymmetry": 0.59}}}, "ground_state": {"method": "r²SCAN", "program": "dft", "energy_above_hull_meV_per_atom": 1, "magnetic_order": "ferromagnetic"}, "notes_on_the_results": {"notes": ["At Mn, V, Se1 and Se2, a coarser mesh of k-points may change the gradient by up to a quarter, or by 0.04 × 10²¹ V/m² where it is small.", "Where the asymmetry is near 1, Vzz's sign and axis say little."]}, "run_times": {"this_property": ["r²SCAN single point with electric field gradients, 2 runs (12 atoms, spin-polarised): 72 s (384 k-points) and 3.0 min (800 k-points) on 16 vCPUs (Intel Xeon)."]}}